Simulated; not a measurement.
{"formula": "NaLi2MnBr6", "space_group": "P1", "property": "relaxed structure and formation energy", "method": {"name": "r²SCAN+U+rVV10 (U = 1.7 eV on Mn)", "program": "dft", "known_error": "On oxides and halides with a U in our tests, it missed measured formation enthalpies by 0.03 eV per atom and volumes by 2% on average. Its competing phases and elements may have used any of our builds. Put on one zero, their energies agreed within 0.13 meV per atom in nine of ten, but about one magnetic run in fifty ended in another state."}, "notes": ["A learned potential took the relaxation's first steps, and DFT finished it. No distortion of lower symmetry was looked for, except any that an order of spins or orbitals brings, so the crystal may be unstable against one.", "The hull is built from a list of measured and predicted phases of these elements, in the same method. Most of those were relaxed by a learned potential and then loosely by DFT, which in a few left the potential's cell as it was.", "The energies of the metals with a U, and of O₂, F₂ and Cl₂, each have a shift that is fitted to measured formation enthalpies.", "A label such as Li1 counts that element's sites, in the structure's order.", "The formation energy is relative to bcc Na, bcc Li, Mn's fitted energy and solid Br₂.", "Our list of phases has no other structure of this formula, so none was compared.", "In our tests on five chlorides and bromides, the gap in r²SCAN with a U was up to 1.5 eV too narrow.", "r²SCAN+U+rVV10 can choose the wrong magnetic order, or give one to a crystal that really has none."], "caution": "Some of these results are doubtful; see the notes after them.", "structure": {"cell": {"a": 6.678, "b": 6.672, "c": 7.245, "alpha": 66.06, "beta": 62.97, "gamma": 62.96}, "sites": [["Na", "1a", 0, 0, 0], ["Li", "1a", 0.3011, 0.2827, 0.0949], ["Li", "1a", 0.8281, 0.8183, 0.5647], ["Mn", "1a", 0.4889, 0.4931, 0.5319], ["Br", "1a", 0.0949, 0.434, 0.7759], ["Br", "1a", 0.228, 0.8906, 0.3028], ["Br", "1a", 0.4363, 0.6972, 0.7824], ["Br", "1a", 0.5633, 0.2486, 0.3074], ["Br", "1a", 0.6902, 0.0933, 0.7952], ["Br", "1a", 0.8735, 0.5756, 0.3071]], "relaxed_in": "r²SCAN+U+rVV10 (U = 1.7 eV on Mn)", "before_relaxation": {"source": "a calculated one from the Alexandria database", "space_group": "P1", "cell": {"a": 6.8, "b": 6.816, "c": 7.33, "alpha": 66.72, "beta": 63.18, "gamma": 63.56}, "sites": [["Na", "1a", 0, 0, 0], ["Li", "1a", 0.2987, 0.2664, 0.1076], ["Li", "1a", 0.8243, 0.816, 0.5769], ["Mn", "1a", 0.4855, 0.4894, 0.5416], ["Br", "1a", 0.1013, 0.4361, 0.7782], ["Br", "1a", 0.2146, 0.8889, 0.3122], ["Br", "1a", 0.4364, 0.6927, 0.7822], ["Br", "1a", 0.5537, 0.2565, 0.3188], ["Br", "1a", 0.6791, 0.0966, 0.8051], ["Br", "1a", 0.8546, 0.5722, 0.3194]]}}, "values": {"formation_energy_eV_per_atom": -1.368, "energy_above_hull_meV_per_atom": 64, "band_gap_eV": 0.33, "gap_is_direct": false, "least_direct_gap_eV": 0.38, "density_g_per_cm3": 3.83, "volume_Å3_per_atom": 24.79, "magnetic_order": "ferromagnetic", "kind_of_order_is_decided_in_this_method": false, "net_moment_μB_per_formula_unit": 4.0, "dimensions_of_bonding": 3, "is_polar": true, "nearest_neighbours_Å": {"Mn–Br": 2.5, "Li–Br": 2.56, "Na–Br": 2.78}, "neighbours": {"Na": "6 Br at 2.78 to 3.01 Å [NaBr₆ octahedron, angles 80 to 104°]", "Li1": "6 Br at 2.58 to 2.99 Å [LiBr₆ octahedron, uneven bonds, angles 73 to 101°]", "Li2": "6 Br at 2.56 to 2.98 Å [LiBr₆ octahedron, uneven bonds, angles 79 to 99°]", "Mn": "6 Br at 2.50 to 2.77 Å [MnBr₆ octahedron, uneven bonds, angles 86 to 94°]", "Br1, Br2, Br5 and Br6": "1 Mn at 2.51 to 2.77 Å, 2 Li at 2.56 to 2.83 Å and 1 Na at 2.78 to 3.01 Å", "Br3 and Br4": "1 Mn at 2.50 Å, 2 Li at 2.67 to 2.99 Å and 1 Na at 2.85 to 2.99 Å"}, "shortest_distances_of_other_pairs_Å": {"Li–Mn": 3.53, "Na–Li": 3.54}, "lowest_mixture_of_other_formulas": [{"formula": "Li2MnBr4", "space_group": "Cmmm", "share_of_atoms": 0.7, "formation_energy_eV_per_atom": -1.532, "structure_is_from": "the Materials Project"}, {"formula": "NaBr", "space_group": "Fm-3m", "share_of_atoms": 0.2, "formation_energy_eV_per_atom": -1.8, "structure_is_from": "the Materials Project"}, {"formula": "Br2", "share_of_atoms": 0.1}], "energy_above_that_mixture_meV_per_atom": 64}, "notes_on_the_results": {"notes": ["Through its 6 Br, Na shares a face with 1 Li, edges with 3 Li, and corners with 3 Li and 6 Mn. Through its 6 Br, Li1 shares a face with 1 Mn, edges with 3 Na, and corners with 6 Li (Li–Br–Li 125 to 142°) and 3 Mn. Through its 6 Br, Li2 shares a face with 1 Na, edges with 3 Mn, and corners with 3 Na and 6 Li (Li–Br–Li 125 to 142°). Through its 6 Br, Mn shares a face with 1 Li, edges with 3 Li, and corners with 6 Na and 3 Li.", "The magnetic order is undecided, since the lowest states are too close to rank with confidence.", "The gap depends on the order: in r²SCAN+U+rVV10 and on the same k-points, another state, with opposed spins and no net moment, has a gap that is 0.13 eV wider.", "Occupations of the d shells' natural orbitals, out of 1 for each spin, with U = 1.7 eV on Mn: Mn, majority 1.00 × 3, 0.99, 0.73 and minority 0.21, 0.14, 0.05, 0.04 × 2.", "The electrons with a U may settle in several states, and this is the lowest that a search found in this cell.", "The band gap is indirect, from Γ to the zone-boundary point k = (0.5, 0, 0). Both edges of the gap belong to the majority spin. The least direct gap within one spin lies at the zone-boundary point k = (0.5, 0, 0). Here k is in the reciprocal axes of the conventional cell."]}, "run_times": {"relaxation_and_ground_state": ["The learned potential PET-OMat, first guess at the structure, which DFT may not use (10 atoms): 11 s on 4 vCPUs (AMD EPYC).", "r²SCAN+U+rVV10 single point, 20 runs (spin-polarised): from 11 s (10 atoms, 80 k-points, light settings) to 2.5 min (40 atoms, 48 k-points) on 16 vCPUs, summing to 9.4 min.", "r²SCAN+U+rVV10 single point, 2 runs (10 atoms, 3×3×3 k-mesh, spin-polarised, light settings): 28 to 30 s each on 4 vCPUs (Intel Xeon).", "r²SCAN+U+rVV10 search for the lowest filling of the orbitals, 2 runs (10 atoms, 12 k-points, spin-polarised, light settings): 34 to 39 s each on 4 vCPUs (Intel Xeon).", "r²SCAN+U+rVV10 relaxation (10 atoms, 80 k-points, spin-polarised, 6 steps): 59 s on 16 vCPUs (Intel Xeon).", "r²SCAN+U+rVV10 single point with band energies, 2 runs (10 atoms, 192 k-points, spin-polarised): 32 s (bands at 29 k-points) and 83 s (bands at 259 k-points) on 16 vCPUs (Intel Xeon).", "Together these used 3.4 vCPU-hours."]}}